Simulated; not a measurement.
{"formula": "MgGeN2", "space_group": "Pna2_1", "property": "elastic stiffness", "method": {"name": "r²SCAN, from the stresses under strains of about 1% with the atoms relaxed, at 0 K", "program": "dft", "known_error": "In our tests of r²SCAN on semiconductors and insulators without moments, the bulk modulus was typically 6% from the measured one (167 crystals), and the shear modulus 4%, mostly too high (57)."}, "notes": ["The constants are the independent ones, in Voigt's notation, with x along a and y in the plane of a and b.", "The first three moduli are a polycrystal's, as Hill's means of Reuss's and Voigt's bounds, and they give the sound speeds and the Debye temperature. The hydrostatic bulk modulus is a single crystal's, in the limit of zero pressure. The minimum conductivity is Cahill's estimate of what vibrations alone would carry in the same solid fully disordered, at high temperature, and isn't the crystal's.", "An elastically stable crystal can still have unstable vibrations.", "The remaining notes are on the crystal's structure and ground state.", "The gap in r²SCAN is typically 20 to 30% too narrow, by our tests."], "values": {"bulk_modulus_GPa": 162, "shear_modulus_GPa": 91.9, "young_modulus_GPa": 232, "poisson_ratio": 0.26, "elastically_stable": true, "elastic_constants_GPa": {"C11": 285, "C12": 128, "C13": 77.6, "C22": 277, "C23": 100, "C33": 290, "C44": 99.3, "C55": 77.6, "C66": 106}, "density_g_per_cm3": 4.42, "hydrostatic_bulk_modulus_GPa": 162, "bulk_modulus_bounds_GPa": [162, 162], "shear_modulus_bounds_GPa": [90.8, 93.1], "universal_anisotropy_index": 0.13, "bulk_over_shear_modulus": 1.76, "young_moduli_along_x_y_z_GPa": [222, 204, 249], "linear_compressibilities_along_x_y_z_per_TPa": [2.07, 1.84, 2.26], "longitudinal_sound_speed_km_per_s": 8.03, "transverse_sound_speed_km_per_s": 4.56, "mean_sound_speed_km_per_s": 5.07, "debye_temperature_K": 664, "minimum_lattice_thermal_conductivity_W_per_m_K": 1.8}, "measured": ["Measured: density 4.41 g/cm³ (X-ray density, X-ray powder diffraction)."], "structure": {"cell": {"a": 5.498, "b": 6.606, "c": 5.171}, "sites": [["Mg", "4a", 0.0849, 0.1234, 0], ["Ge", "4a", 0.0736, 0.6258, 0.0078], ["N", "4a", 0.0598, 0.6066, 0.3673], ["N", "4a", 0.1006, 0.1439, 0.406]], "relaxed_in": "r²SCAN", "starting_structure": "a calculated one from the Materials Project"}, "ground_state": {"method": "r²SCAN", "program": "dft", "energy_above_hull_meV_per_atom": 0, "magnetic_order": "none"}, "notes_on_the_results": {"notes": ["The remaining notes are on the crystal's structure and ground state.", "An estimate puts this formula's other structure higher. It rests on a stored DFT result in the DFT code's r²SCAN+rVV10, shifted by a fit to the scale of the DFT code's r²SCAN. Only the shift depends on a structure that a learned potential relaxed."]}, "run_times": {"this_property": ["r²SCAN relaxation in a fixed cell for the elastic constants, 6 runs (16 atoms, 96 k-points): from 19 s to 35 s (both of those: 5 steps) on 16 vCPUs, summing to 2.7 min."]}}